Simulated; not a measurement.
{"formula": "Na3AlF6", "space_group": "P2_1/c", "property": "refractive index and optical absorption", "method": {"name": "r²SCAN by independent particles, moved to HSE06's gap, without excitons, local fields, phonons or spin–orbit coupling", "program": "dft", "known_error": "In our tests on 54 crystals with direct gaps over 1.2 eV, it missed the refractive index measured below the gap by 3% on average, while Abbe numbers were about a quarter too high, and absorption near the edge was often only half the measured."}, "notes": ["The onsets rest on HSE06's gap, which is too narrow in such halides, and leave out excitons, which lower a real edge and so take back part of that error. In our tests on five, that gap lay from 1.5 eV under the measured edge of absorption to 0.3 above it.", "The remaining notes are on the crystal's structure and ground state.", "The gap of a halide in r²SCAN is typically 25 to 35% too narrow, by our tests."], "caution": "The crystal's structure or ground state is in some doubt; see the notes after the results.", "values": {"refractive_index_at_long_wavelengths": 1.34, "electronic_permittivity": 1.8, "refractive_index_at_589_nm": 1.34, "birefringence_at_long_wavelengths": 0.001, "birefringence_at_589_nm": 0.001, "abbe_number": 130, "onset_of_direct_absorption_at_1_per_μm_eV": 9.63, "onset_above_band_gap_eV": 0.27, "onset_of_direct_absorption_at_10_per_μm_eV": 9.98, "direct_absorption_at_589_nm_per_μm": 0, "efficiency_of_an_ideal_solar_cell_0.5_μm_thick_by_direct_absorption_percent": 0.0}, "measured": ["The measured refractive index is 1.338, for visible light polarised along b (quoted by Fleischer et al., U.S. Geological Survey Bulletin 1627, 1984). In this crystal's measurements, a, b and c should be those of about 5.41, 5.59 and 9.45 Å. They haven't been renamed to suit the calculated cell, which may name its axes otherwise, as may the papers.", "An index that is measured with visible or near-infrared light lies above its long-wavelength limit, and the more so the nearer the light is to the gap.", "Measured: refractive index 1.34 (cryolite, at 589 nm, single value).", "Measured: refractive index 1.3389 (cryolite, at 589 nm, anisotropic crystal).", "Measured: refractive index 1.34 (cryolite, at 589 nm, 293 K).", "Measured: size of the birefringence 0.001 (cryolite, monoclinic, at 589 nm, maximum birefringence).", "Measured: size of the birefringence 0.001 (cryolite, single crystal, at 589 nm)."], "structure": {"cell": {"a": 5.354, "b": 5.586, "c": 9.36, "beta": 124.57}, "sites": [["Na", "2a", 0, 0, 0], ["Na", "4e", 0.2287, 0.0583, 0.7465], ["Al", "2d", 0.5, 0, 0.5], ["F", "4e", 0.1767, 0.1748, 0.4513], ["F", "4e", 0.2687, 0.7307, 0.4333], ["F", "4e", 0.3896, 0.0479, 0.2799]], "relaxed_in": "r²SCAN", "starting_structure": "a measured one from the Crystallography Open Database"}, "ground_state": {"method": "r²SCAN", "program": "dft", "energy_above_hull_meV_per_atom": 0, "magnetic_order": "none"}, "notes_on_the_results": {"notes": ["Every transition is moved up by 1.38 eV, which makes the least direct gap 9.43 eV, as in HSE06. The band gap in HSE06 is 9.36 eV, and without phonons nothing is absorbed between the two.", "The transition across r²SCAN's least direct gap, at Γ, is forbidden or nearly so: its Kane energy 2|p|²/m is under 0.01 eV. The first transition at that point whose mean Kane energy is 1 eV or more lies 0.18 eV higher.", "Some polarisation reaches 1 per μm at 9.59 eV, and at 9.68 eV all of them do, a spread of 0.09 eV. The first polarisation lies nearly perpendicular to the ab plane and the last at 3° from a, 85° apart.", "The remaining notes are on the crystal's structure and ground state.", "Only estimates put some other structures of this formula higher, so one may still be lower. They rest partly on a stored DFT result in the DFT code's r²SCAN, and partly on structures that a learned potential relaxed, and DFT didn't."]}, "run_times": {"this_property": ["HSE06 single point with band energies (20 atoms, 24 k-points, bands at 4 k-points): 26 s on 16 vCPUs (AMD EPYC).", "r²SCAN single point with independent-particle optics, 2 runs (20 atoms, 72 k-points): 20 s (1 k-point for the optics, 44 empty bands) and 4.2 min (64 empty bands) on 4 vCPUs (AMD EPYC).", "Together these used 25 vCPU-minutes."]}}